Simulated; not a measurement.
{"material": "amorphous P₀.₈Dy₀.₂O₁.₆₇N₀.₄₂ on GaN", "family": "amorphous insulators on GaN and silicon carbide", "design": {"channel": "GaN", "host": "P", "guest": "Dy", "share": 0.2, "nitrogen": 0.2}, "what": "one cell of amorphous P₀.₈Dy₀.₂O₁.₆₇N₀.₄₂", "formula": "Dy7N15O58P28", "method": "Quenched from the melt with the learned potential PET-MAD, which also gave the vibrations, and relaxed with its cell in r²SCAN (our DFT code). The gap with vibrations is from one snapshot, so its difference from the gap at rest is noisy. A gap is at Γ. It passes over one filled level for every 20 anions, and up to as many empty ones that are spread over fewer than ten atoms. The optical permittivity is from r²SCAN in VASP.", "check_against_measurements": {"summary": "Barriers for holes were compared with 18 photoemission values from three groups, mostly of simple oxides on GaN. A change of insulator within one group's values was 0.63 eV off, against 1.03 eV for predicting no change, but among the metal oxides alone it was hardly better than predicting no change. Barriers for electrons failed the same check (1.6 eV off, no better than no change), and oxynitrides, the interface's own dipole and the other properties are unchecked.", "properties": {"barrier for holes": {"bar": "missed, with an error in a change of 0.63 eV, where 0.5 was allowed and predicting no change gives 1.03", "least_change_taken_as_resolved": "0.65 eV"}}, "failed": {"barrier for electrons": "an error in a change of 1.63 eV, against a bar of 0.50 and 1.60 for predicting no change"}}, "known_limit": "Against 12 measured cases on GaN and SiC, ten of this method's conduction edges were within about 0.8 eV, as often high as low. MgO's was about 3 eV too low, and that of an oxide of Al and Ti 1.5 eV too high. So a change in the barrier for electrons between insulators was no better than predicting none. Where our DFT code holds a lanthanide's 4f shell in the core, it uses pslibrary's PAW files with an added f projector. That projector was set by agreement with VASP, so a repeat in VASP isn't wholly independent.", "caveats": ["The learned potential treated Dy as Y. DFT has Dy with its 4f shell in the core, so the edges leave out any 4f levels.", "By our own rule, a cell is partly crystallised if its cations' strongest Bragg peak is over half a perfect crystal's. Glassy ones have 0.15 to 0.4 of it, and some lie between.", "The hybrid's gaps of these glasses can miss those of real films by about 2 eV either way. Silica's is 9.9 eV against a measured 8.9 (Afanas'ev and Stesmans, 2000), and MgO's barriers on GaN are 2.3 eV for holes and 0.1 for electrons, against a measured 1.2 and 2.8 (Supardan and colleagues, 2019)."], "quench_ps": 15.0, "partly_crystallised": false, "density_g_cm3": 3.373, "optical_permittivity_zz": 2.621, "gap_ev": {"r2scan": 5.356, "hse06": 6.361, "dielectric_dependent_pbe0": 8.385, "dielectric_dependent_pbe0_with_vibrations": 8.247}, "cations": {"Dy": {"anions_around": 6.286, "median_bond_angstrom": 2.27}, "P": {"anions_around": 4.0, "median_bond_angstrom": 1.578}}, "largest_force_left_ev_angstrom": 0.03, "structure_from_learned_potential": {"lattice_angstrom": [[11.567, 0.0, 0.0], [0.0, 11.567, 0.0], [0.0, 0.0, 11.567]], "sites_fractional": [["N", 0.7404, 0.8603, 0.8228], ["O", 0.4572, 0.0916, 0.4735], ["Dy", 0.1465, 0.097, 0.953], ["O", 0.5905, 0.3326, 0.5231], ["O", 0.3641, 0.3383, 0.3888], ["O", 0.0171, 0.4662, 0.3828], ["O", 0.7566, 0.2082, 0.5583], ["O", 0.4623, 0.6034, 0.9989], ["N", 0.2734, 0.1334, 0.3469], ["P", 0.7234, 0.3398, 0.5382], ["N", 0.7089, 0.7447, 0.3327], ["P", 0.0668, 0.7034, 0.7074], ["O", 0.8498, 0.5607, 0.8761], ["O", 0.5494, 0.2124, 0.058], ["O", 0.3613, 0.719, 0.4165], ["O", 0.2123, 0.5385, 0.4591], ["O", 0.9595, 0.149, 0.9455], ["O", 0.059, 0.7225, 0.5693], ["P", 0.7176, 0.6746, 0.4531], ["O", 0.2982, 0.5203, 0.8724], ["O", 0.9298, 0.6078, 0.1958], ["O", 0.6451, 0.6614, 0.7957], ["P", 0.3759, 0.4938, 0.9773], ["P", 0.3084, 0.258, 0.3061], ["P", 0.8389, 0.1789, 0.9141], ["P", 0.6685, 0.2199, 0.1247], ["N", 0.8547, 0.6455, 0.4861], ["O", 0.7912, 0.3846, 0.4367], ["O", 0.5414, 0.8322, 0.7215], ["N", 0.0746, 0.7668, 0.1347], ["P", 0.5528, 0.7653, 0.6012], ["P", 0.1135, 0.5519, 0.379], ["P", 0.4248, 0.1573, 0.0924], ["Dy", 0.3868, 0.8709, 0.0806], ["Dy", 0.8432, 0.0292, 0.5285], ["O", 0.1317, 0.8181, 0.7561], ["O", 0.4503, 0.0401, 0.1423], ["O", 0.2869, 0.51, 0.0793], ["O", 0.7205, 0.0037, 0.379], ["Dy", 0.5647, 0.1626, 0.6171], ["N", 0.0506, 0.6891, 0.3669], ["N", 0.4965, 0.854, 0.2934], ["P", 0.0408, 0.6706, 0.2202], ["Dy", 0.7953, 0.609, 0.6932], ["O", 0.3146, 0.7114, 0.1503], ["O", 0.8131, 0.4454, 0.0627], ["O", 0.7669, 0.0674, 0.8754], ["P", 0.4198, 0.8318, 0.4051], ["P", 0.2913, 0.0547, 0.6908], ["O", 0.4035, 0.1141, 0.7117], ["P", 0.981, 0.0574, 0.2761], ["O", 0.6799, 0.4314, 0.8822], ["N", 0.1542, 0.5749, 0.2377], ["P", 0.7421, 0.0122, 0.2514], ["O", 0.8917, 0.9878, 0.7118], ["O", 0.31, 0.9182, 0.6971], ["O", 0.9713, 0.0945, 0.3998], ["O", 0.3243, 0.9304, 0.4092], ["P", 0.0925, 0.2711, 0.1712], ["P", 0.2657, 0.8269, 0.7922], ["O", 0.7645, 0.2025, 0.0336], ["O", 0.6586, 0.1074, 0.2004], ["O", 0.4395, 0.3865, 0.9749], ["N", 0.559, 0.7934, 0.9485], ["O", 0.9858, 0.3391, 0.1884], ["O", 0.2774, 0.888, 0.9084], ["P", 0.9605, 0.7353, 0.471], ["P", 0.7178, 0.3416, 0.7789], ["N", 0.8303, 0.2797, 0.8273], ["O", 0.4942, 0.8602, 0.5185], ["O", 0.3348, 0.5109, 0.6606], ["O", 0.2552, 0.0695, 0.558], ["O", 0.9444, 0.7128, 0.7448], ["P", 0.3347, 0.064, 0.4436], ["O", 0.1439, 0.2619, 0.0535], ["P", 0.5732, 0.6775, 0.0196], ["Dy", 0.8509, 0.4439, 0.2655], ["O", 0.6422, 0.5681, 0.4444], ["P", 0.7699, 0.5042, 0.9584], ["N", 0.7499, 0.4126, 0.6611], ["P", 0.6177, 0.8017, 0.2559], ["O", 0.0653, 0.1415, 0.2079], ["O", 0.9272, 0.8606, 0.463], ["N", 0.3299, 0.7113, 0.7752], ["O", 0.1907, 0.3145, 0.258], ["P", 0.7735, 0.9795, 0.7682], ["O", 0.3858, 0.2473, 0.1898], ["O", 0.1916, 0.0893, 0.7656], ["P", 0.2757, 0.5861, 0.748], ["O", 0.0542, 0.9435, 0.2626], ["O", 0.6125, 0.265, 0.7678], ["O", 0.4856, 0.6568, 0.5973], ["N", 0.6857, 0.7539, 0.568], ["O", 0.6816, 0.6022, 0.0152], ["O", 0.6855, 0.9015, 0.1859], ["N", 0.8654, 0.0401, 0.2067], ["Dy", 0.4074, 0.5264, 0.4728], ["O", 0.6875, 0.3199, 0.2009], ["O", 0.0442, 0.9616, 0.0382], ["P", 0.29, 0.5909, 0.1929], ["O", 0.3427, 0.1505, 0.9934], ["O", 0.6878, 0.0203, 0.6728], ["N", 0.1385, 0.5931, 0.7345], ["P", 0.627, 0.7882, 0.8239], ["O", 0.5688, 0.7176, 0.1498], ["O", 0.3756, 0.5393, 0.2739], ["P", 0.101, 0.8985, 0.1369], ["O", 0.2271, 0.9393, 0.1386]]}, "structure_after_r2scan": {"lattice_angstrom": [[11.543, -0.105, -0.069], [-0.105, 11.947, -0.399], [-0.069, -0.399, 11.236]], "sites_fractional": [["N", 0.7246, 0.8764, 0.8338], ["O", 0.4557, 0.0832, 0.4731], ["Dy", 0.1262, 0.1158, 0.9579], ["O", 0.6059, 0.3075, 0.5162], ["O", 0.3448, 0.3243, 0.414], ["O", 0.0031, 0.4917, 0.3773], ["O", 0.7743, 0.2029, 0.5699], ["O", 0.4927, 0.5689, 0.014], ["N", 0.2656, 0.1167, 0.3515], ["P", 0.7367, 0.3248, 0.5404], ["N", 0.7166, 0.7803, 0.3476], ["P", 0.0693, 0.7221, 0.7172], ["O", 0.8676, 0.5519, 0.8784], ["O", 0.5306, 0.214, 0.0647], ["O", 0.3508, 0.7138, 0.4058], ["O", 0.1962, 0.5515, 0.4589], ["O", 0.9367, 0.1401, 0.9505], ["O", 0.0759, 0.7454, 0.5768], ["P", 0.7438, 0.685, 0.4389], ["O", 0.3145, 0.5841, 0.8791], ["O", 0.9236, 0.6167, 0.1939], ["O", 0.6797, 0.6617, 0.7989], ["P", 0.3776, 0.4995, 0.9549], ["P", 0.2929, 0.2413, 0.3226], ["P", 0.8217, 0.1829, 0.9157], ["P", 0.6529, 0.2254, 0.131], ["N", 0.8763, 0.6759, 0.4895], ["O", 0.8056, 0.3684, 0.441], ["O", 0.5433, 0.797, 0.7229], ["N", 0.0669, 0.7649, 0.1184], ["P", 0.5542, 0.7367, 0.5941], ["P", 0.1049, 0.5682, 0.3686], ["P", 0.4103, 0.1521, 0.0995], ["Dy", 0.3968, 0.8568, 0.09], ["Dy", 0.8555, 0.0366, 0.5295], ["O", 0.1376, 0.8316, 0.7766], ["O", 0.4415, 0.038, 0.1348], ["O", 0.2939, 0.4943, 0.0644], ["O", 0.7219, 0.0249, 0.3819], ["Dy", 0.573, 0.1552, 0.6158], ["N", 0.0633, 0.7055, 0.3603], ["N", 0.4918, 0.8531, 0.2981], ["P", 0.0382, 0.6767, 0.2078], ["Dy", 0.8156, 0.5996, 0.6866], ["O", 0.3255, 0.6911, 0.1417], ["O", 0.8179, 0.4468, 0.067], ["O", 0.7404, 0.0836, 0.8612], ["P", 0.4135, 0.822, 0.4079], ["P", 0.2969, 0.0613, 0.7015], ["O", 0.4115, 0.1181, 0.7218], ["P", 0.9752, 0.0555, 0.2614], ["O", 0.6835, 0.4416, 0.8854], ["N", 0.1477, 0.5767, 0.2231], ["P", 0.7339, 0.0235, 0.2492], ["O", 0.8831, 0.9884, 0.7184], ["O", 0.3136, 0.9295, 0.7016], ["O", 0.9719, 0.0994, 0.3891], ["O", 0.3216, 0.9204, 0.4239], ["P", 0.0733, 0.2684, 0.1838], ["P", 0.2775, 0.8336, 0.7858], ["O", 0.7472, 0.2084, 0.0364], ["O", 0.6515, 0.117, 0.2036], ["O", 0.4102, 0.3917, 0.9014], ["N", 0.5601, 0.7688, 0.9513], ["O", 0.9638, 0.3206, 0.2203], ["O", 0.3118, 0.8731, 0.9116], ["P", 0.9823, 0.7588, 0.4729], ["P", 0.7189, 0.3456, 0.7837], ["N", 0.8274, 0.2851, 0.8388], ["O", 0.4976, 0.8346, 0.5228], ["O", 0.3155, 0.5094, 0.6623], ["O", 0.2555, 0.0711, 0.5666], ["O", 0.9448, 0.729, 0.7486], ["P", 0.3312, 0.0536, 0.4482], ["O", 0.1213, 0.2809, 0.0628], ["P", 0.5861, 0.6654, 0.0268], ["Dy", 0.835, 0.456, 0.2736], ["O", 0.7086, 0.5717, 0.3786], ["P", 0.7831, 0.5079, 0.9629], ["N", 0.7558, 0.4079, 0.6652], ["P", 0.6191, 0.8128, 0.2644], ["O", 0.057, 0.1342, 0.1861], ["O", 0.9532, 0.8797, 0.4653], ["N", 0.3249, 0.7243, 0.7245], ["O", 0.1746, 0.2958, 0.2803], ["P", 0.7602, 0.9801, 0.7642], ["O", 0.3755, 0.2377, 0.2086], ["O", 0.196, 0.0952, 0.7771], ["P", 0.2693, 0.6035, 0.7412], ["O", 0.0469, 0.9459, 0.248], ["O", 0.6118, 0.2719, 0.7679], ["O", 0.4906, 0.628, 0.5734], ["N", 0.6869, 0.721, 0.5674], ["O", 0.7059, 0.6119, 0.0225], ["O", 0.6691, 0.9118, 0.1878], ["N", 0.8555, 0.037, 0.1934], ["Dy", 0.3744, 0.512, 0.4705], ["O", 0.6708, 0.3285, 0.208], ["O", 0.0844, 0.9545, 0.0249], ["P", 0.287, 0.5794, 0.1823], ["O", 0.3201, 0.1527, 0.0043], ["O", 0.6825, 0.0055, 0.6556], ["N", 0.1309, 0.6108, 0.744], ["P", 0.6349, 0.7782, 0.8286], ["O", 0.5797, 0.7142, 0.1605], ["O", 0.3575, 0.5229, 0.2723], ["P", 0.1128, 0.8899, 0.132], ["O", 0.2389, 0.9065, 0.1674]]}, "run_times": ["r²SCAN and HSE06 on the channel's crystal in our DFT code (4 atoms): 11 s on 16 vCPUs (Intel Xeon).", "melt, quench and vibrations of the glass with PET-MAD, 6 runs (108 atoms): 1,789 to 2,422 s each on 4 vCPUs (AMD EPYC).", "r²SCAN relaxation of the glass in our DFT code, 5 runs (108 atoms): 237 to 2,821 s each on 16 vCPUs (AMD EPYC, Intel Xeon).", "levels of the glass in our DFT code, once with HSE06 and twice with dielectric-dependent PBE0, 5 runs (108 atoms): 216 to 279 s each on 16 vCPUs (AMD EPYC).", "r²SCAN relaxation of the glass in our DFT code, with no result: 539 s on 16 vCPUs (AMD EPYC).", "melt and quench of the insulator on the channel with PET-MAD, 10 runs (300 atoms): 807 to 5,906 s each on 16 vCPUs (AMD EPYC, Intel Xeon).", "r²SCAN relaxation of the stack in our DFT code, 10 runs (390 atoms): 455 to 2,543 s each on 16 vCPUs (AMD EPYC, Intel Xeon)."]}